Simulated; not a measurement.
{"formula": "Al4CO4", "space_group": "Cmc2_1", "property": "core-level binding energy in X-ray photoemission", "of": {"line": "O 1s"}, "method": {"name": "HSE06 without the valence electrons' spin–orbit coupling, with a core electron taken out of one atom in a supercell of 54 atoms, and the valence electrons relaxed (ΔSCF)", "program": "dft", "known_error": "In our tests without moments, this calculation in HSE06 missed 25 measured lines of B to Ti by 0.45 eV on average, mostly on the low side."}, "notes": ["The hole leaves the supercell charged. The DFT code adds 0.75 eV for its periodic images, with the electrons' permittivity of 3.1 to 3.2 that it gives in r²SCAN.", "Counted from the valence band's top, an energy tells as much of that top as of the atom's charge, and a spectrum that is counted from the Fermi level would lie higher.", "The sites of O are numbered as the structure lists them, and a value without a site is the mean over its atoms.", "The energies are the calculation's own, with no measured line to set their scale. In the supercell, the DFT code's search for a lower state of the electrons was off. Satellites, vibrations and surfaces are left out.", "The remaining notes are on the crystal's structure and ground state.", "The gap in r²SCAN is typically 20 to 30% too narrow, by our tests."], "structure": {"cell": {"a": 5.738, "b": 8.539, "c": 9.095}, "sites": [["Al", "4a", 0, 0.0619, 0], ["Al", "4a", 0, 0.3986, 0.0804], ["Al", "8b", 0.2288, 0.3359, 0.7904], ["C", "4a", 0, 0.1952, 0.1747], ["O", "4a", 0, 0.1952, 0.8448], ["O", "4a", 0, 0.4418, 0.7008], ["O", "8b", 0.2449, 0.0652, 0.4661]], "relaxed_in": "r²SCAN", "starting_structure": "a measured one from the Crystallography Open Database"}, "values": {"binding_energy_from_the_valence_band_top_eV": 528.29, "binding_energy_from_the_valence_band_top_by_site_eV": {"O1": 528.25, "O2": 528.2, "O3": 528.35}, "counted_from": "the valence band's top"}, "ground_state": {"method": "r²SCAN", "program": "dft", "energy_above_hull_meV_per_atom": 0, "magnetic_order": "none"}, "notes_on_the_results": {"notes": ["The same calculation in plain r²SCAN gives a mean of 529.56 eV. Part of that difference is the core's own, and alike in all of the element's crystals."]}, "run_times": {"this_property": ["HSE06 single point (18 atoms, 18 k-points): 9 s on 16 vCPUs (AMD EPYC).", "r²SCAN DFPT permittivity and Born charges with their ground state (18 atoms, 48 k-points, further k-points of its own for the field's response): 12 s on 16 vCPUs (AMD EPYC).", "pydefect, image-charge correction: 2 s on 4 vCPUs (Intel Xeon).", "HSE06 ΔSCF core-level binding energy from a ground state and a spin-polarised core-hole run, 3 runs (54 atoms, 6 k-points): 5.7 to 7.3 min each on 16 vCPUs (AMD EPYC), summing to 19 min.", "r²SCAN single point (18 atoms, 18 k-points): 9 s on 4 vCPUs (AMD EPYC).", "r²SCAN ΔSCF core-level binding energy from a ground state and a spin-polarised core-hole run, 3 runs (54 atoms, 6 k-points): 21 to 27 s each on 16 vCPUs (AMD EPYC), summing to 72 s.", "Together these used 5.6 vCPU-hours."]}}